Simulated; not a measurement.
{"subject": "A step of wet etching: the In–As bond of In(OH)₂(H₂O)–AsH₂, attacked in water by water, with no further water molecules", "context": "The cluster is a free molecule that stands for one site of InAs, with no lattice to hold it. A metal starts with at most four neighbours here, fewer than it has in many solids, and so may react far more easily than its film. Its levels include its uptake of water, which is taken to be fast, so they aren't like for like with a nonmetal's. It can take up only the case's own few waters, which it shares with any second metal, so it may still have too few. The etchant is met in rinses and every aqueous bath. Clusters and etchants are crossed systematically, so this needn't be a workable etch, and one step's rate isn't a film's etch rate.", "cluster_smiles": "[OH][In:1]([OH])(<-[OH2])[AsH2:2]", "etchant_smiles": "[OH2:3]", "numbered_atoms": "1 is the centre, 2 leaves it, and 3 or an atom like it attacks. Protons on N, O, S and halogens are free to move, so the names are of the starting forms.", "total_charge": 0, "method": {"search": "A learned potential (OrbMol-v2), with a correction for the solvent that we fitted to DFT, searched at random for the complexes, intermediates and saddles, with protons passing directly or by way of the other molecules. It kept only paths on which the named etchant breaks the named bond, though a water may bind the centre too, and which leave the cluster's other bonds whole. So an attack by another of the molecules, on another bond or on a capping group may be faster. Most of that search ran on a quicker network that we taught to copy the potential, which then refined the lowest. A second search tried more of the waters on each metal, and other ways of sharing them and their protons, at the minima and saddles of the likelier paths, and a third did so again at those that then seemed to decide the barrier. DFT converged those that seemed clearly lower, and ωB97M-V chose among them. B3LYP-D4 binds each of a metal's ligands about 10 kJ/mol more weakly than ωB97M-V. That, and its liking for H₃O⁺, were then allowed for in choosing those forms, the paths and the side wells. All structures are closed shells, so no path by way of radicals, or of the solid's own electrons and holes, was searched.", "structures_and_vibrations": "B3LYP-D4 in PySCF, in a C-PCM continuum of water with SMD's radii (but at least 2 Å for metals), then converged the lowest candidates, followed each saddle downhill to both its ends by relaxations in short steps, and gave the vibrations, by differences of its forces. Its basis is def2-SVP on H to F, and def2-TZVP on heavier atoms without the main groups' f functions, with diffuse functions on N, chalcogens and halogens. Every structure, vibration and energy here is from DFT or beyond. ", "energies": "Final energies are single points by PySCF, in the def2-TZVPD basis with density fitting, in SMD's continuum of water at 25 °C, with SMD18's radii for Br and I and at least 2 Å for each metal. Elements past Kr have def2's scalar-relativistic core potentials, and there is no other relativity, no spin–orbit coupling and no counterpoise correction. The second continuum is C-PCM, with 1.2 times the van der Waals radii (1.32 Å for H, and at least 2.4 Å for metals) and no surface tensions. The values in a vacuum are on the same structures. There most ions with two or more negative charges don't bind their last electrons, which only the basis holds in. CCSD(T) is a composite estimate of its basis limit in a vacuum, with ωB97M-V's solvation energy added: Hartree–Fock in quadruple zeta, MP2's correlation extrapolated from triple and quadruple zeta (both by PySCF), and Psi4's DLPNO-CCSD(T) less its local MP2 in triple zeta, with its normal cut-offs, but for a tight one on pairs and looser ones on triples. The bases are jun-cc-pV(n+d)Z for H, B to F and Al to Cl, cc-pwCVnZ for the d block, and aug-cc-pwCVnZ less its highest diffuse shell for the heavier p block, with core potentials from Cu on. The d block's outer cores and the heavier p block's d shells are correlated, and other cores are frozen. On 14 small reactions of ours, the local approximation was 0.014 eV (0.6% of their mean size) from canonical CCSD(T) on average, and at most 0.04 eV (3%), and bound every complex a little too weakly.", "charges_and_bond_orders": "Charges, Wiberg's bond orders (both in intrinsic atomic orbitals) and frontier levels are ωB97M-V's in SMD. Atoms are numbered by their lines in that point's own structure, and angles are in degrees.", "free_energies": "A free energy adds to each method's energy the zero-point and thermal terms of a rigid rotor and harmonic oscillator, with Grimme's free-rotor entropy for soft modes, at 1 mol/L. Each state is the lowest arrangement that was found for it, with no symmetry number or entropy of conformers, so values are for one bond. Changes of conformer and of hydrogen bonds, the moves of protons away from an intermediate's centre or within the reactants' and products' complexes, and a metal's uptake of water are all taken to be fast.", "barriers_and_rates": "The barrier is the largest rise in free energy along the path, from the separate reactants, their complex, or any intermediate that is reached before that rise's top. B3LYP-D4, with estimated thermal terms, judges which minima off the path are so reached. But where such a minimum seemed deep enough to raise the barrier, and its way in lay within about 30 kJ/mol of that top, ωB97M-V at 25 °C settles it for all methods. Every method's barrier is along the path that is lowest by ωB97M-V, which needn't be its own lowest. Rates are Eyring's, with no tunnelling or recrossing. The continuum is that of pure water at 25 °C at every temperature, which is a rough stand-in for a hot or concentrated bath, and its own entropy is counted in the energy. Bringing molecules together costs a gas's entropy here, so a barrier from the separate reactants probably grows too fast with temperature, by roughly 15 kJ/mol in 100 K, and these rates give no reliable activation energy."}, "known_errors": "These calculations missed their check against measurements, in every method. On 31 measured rates of molecules in water, ωB97M-V's barriers are 13 kJ/mol (17%) off on average, which is over a hundredfold in rate. It orders 49 of 53 clearly different pairs of molecules' rates rightly, but its differences are about as far off as the measured ones are large. Against 19 etch rates of Si, Ge and their compounds, each taken as one site's barrier, it's 27 kJ/mol (30%) off, and orders only 16 of 21 clear pairs rightly, so it doesn't predict selectivities. Its 22 activation energies are 30 kJ/mol (51%) too low on average. No molecule tested an oxidation, fluoride's attack on Si, or any bond of Si or Ge but Si–O, and nothing tested HfO₂, ZrO₂, a low-k film or any III–V compound but AlN. For metals, ωB97M-V's barriers are 15 kJ/mol (29%) too low on average for eight exchanges on dissolved Al and Ga. Against nine etch rates of metals' oxides they are 44 (54%) too low, and order only 8 of 14 clear pairs rightly. In our own tests, three new searches in place of the one, with an earlier and less thorough way of following them up, moved 102 barriers by 4 kJ/mol (6%) on average, 13 of them by over 10, and by at most 26. Converging and vibrating the structures again in a triple-zeta basis on every atom moved 21 smaller cases' barriers by 1.2 kJ/mol (1.4%) on average, and by at most 4. The forces leave out the grid's response. Adding it, on a finer grid, moved 34 structures' free energies by 0.3 kJ/mol on average (0.4% of a typical barrier), and by at most 3.", "separate_reactants": {"about": "The zero of every level is the cluster alone at 1 mol/L, and the etchant together with its waters at 55.3 mol/L, each in the continuum. Its metal has taken up no more water there, so the other levels include any that it then binds.", "cluster": {"centre": "In2", "centre's_charge": 1.33, "centre's_neighbours": [{"atoms": "In2–As5", "group": "AsH₂, which leaves", "length_ang": 2.59, "bond_order": 0.94, "charge": -0.16}, {"atoms": "In2–O1", "group": "OH", "length_ang": 2.078, "bond_order": 0.55, "charge": -1.02, "hydrogen_bonds_accepted": 0, "angle_from_the_leaving_atom": 128}, {"atoms": "In2–O3", "group": "OH₂", "length_ang": 2.346, "bond_order": 0.23, "charge": -0.73, "hydrogen_bonds_accepted": 0, "angle_from_the_leaving_atom": 106}, {"atoms": "In2–O4", "group": "OH", "length_ang": 2.08, "bond_order": 0.55, "charge": -1.02, "hydrogen_bonds_accepted": 0, "angle_from_the_leaving_atom": 128}], "highest_filled_eV": -8.872, "lowest_empty_eV": 0.272}, "etchant_with_its_waters": {"molecules": "H₂O", "highest_filled_eV": -11.678}}, "mechanism": "hydrolysis, in which the metal's uptake of water isn't counted as a step of its own", "lowest_path_found": [{"point": "the reactants' complex", "molecules": "AsInH₆O₃ + H₂O", "free_energy_at_25_C_kJ_per_mol": {"ωB97M-V": 4.9, "PBE0-D3(BJ)": -0.2, "r²SCAN-D4": -2.0, "LC-ωPBE-D3(BJ)": 6.4, "CCSD(T)": 7.9, "ωB97M-V in C-PCM": -1.5}, "energy_without_thermal_terms_by_ωB97M-V_kJ_per_mol": -34.6, "centre": "In2", "centre's_charge": 1.33, "centre's_neighbours": [{"atoms": "In2–As5", "group": "AsH₂, which leaves", "length_ang": 2.588, "bond_order": 0.95, "charge": -0.15}, {"atoms": "In2–O1", "group": "OH", "length_ang": 2.106, "bond_order": 0.5, "charge": -0.96, "hydrogen_bonds_accepted": 1, "angle_from_the_leaving_atom": 125}, {"atoms": "In2–O3", "group": "OH", "length_ang": 2.077, "bond_order": 0.56, "charge": -1.02, "hydrogen_bonds_accepted": 0, "angle_from_the_leaving_atom": 129}, {"atoms": "In2–O4", "group": "OH₂", "length_ang": 2.309, "bond_order": 0.26, "charge": -0.75, "hydrogen_bonds_accepted": 0, "angle_from_the_leaving_atom": 111}]}, {"point": "saddle 1", "what": "Between the two ends of its descents, H10 moves from O1 to O6 and H13 moves from O6 to As5.", "unstable_mode_per_cm": "1196i", "that_mode_mostly_changes": ["O6–H13", "As5–H13"], "free_energy_at_25_C_kJ_per_mol": {"ωB97M-V": 116.8, "PBE0-D3(BJ)": 101.6, "r²SCAN-D4": 96.6, "LC-ωPBE-D3(BJ)": 100.5, "CCSD(T)": 124.9, "ωB97M-V in C-PCM": 124.5}, "energy_without_thermal_terms_by_ωB97M-V_kJ_per_mol": 94.6, "centre": "In2", "centre's_charge": 1.42, "centre's_neighbours": [{"atoms": "In2–As5", "group": "AsH₃, which leaves", "length_ang": 2.602, "bond_order": 0.73, "charge": 0.04}, {"atoms": "In2–O1", "group": "OH", "length_ang": 2.139, "bond_order": 0.45, "charge": -0.95, "hydrogen_bonds_accepted": 1, "angle_from_the_leaving_atom": 94}, {"atoms": "In2–O3", "group": "OH", "length_ang": 2.077, "bond_order": 0.56, "charge": -1.01, "hydrogen_bonds_accepted": 0, "angle_from_the_leaving_atom": 122}, {"atoms": "In2–O4", "group": "OH", "length_ang": 2.081, "bond_order": 0.56, "charge": -1.01, "hydrogen_bonds_accepted": 0, "angle_from_the_leaving_atom": 122}], "other_changing_bonds": [{"atoms": "O1–H10", "length_ang": 1.524, "bond_order": 0.2}, {"atoms": "As5–H13", "length_ang": 1.699, "bond_order": 0.62}, {"atoms": "O6–H10", "length_ang": 1.042, "bond_order": 0.64}, {"atoms": "O6–H13", "length_ang": 1.351, "bond_order": 0.3}], "other_imaginary_modes_counted_as_real_per_cm": ["48i"]}, {"point": "intermediate 1", "what": "an intermediate with the bond whole, and no new group other than water on the metal", "molecules": "AsInH₈O₄", "free_energy_at_25_C_kJ_per_mol": {"ωB97M-V": 52.1, "PBE0-D3(BJ)": 59.4, "r²SCAN-D4": 49.9, "LC-ωPBE-D3(BJ)": 42.3, "CCSD(T)": 53.2, "ωB97M-V in C-PCM": 64.3}, "energy_without_thermal_terms_by_ωB97M-V_kJ_per_mol": 29.6, "centre": "In2", "centre's_charge": 1.47, "centre's_neighbours": [{"atoms": "In2–As5", "group": "AsH₃, which leaves", "length_ang": 2.801, "bond_order": 0.47, "charge": 0.28}, {"atoms": "In2–O1", "group": "OH", "length_ang": 2.078, "bond_order": 0.55, "charge": -1.02, "hydrogen_bonds_accepted": 0, "angle_from_the_leaving_atom": 97}, {"atoms": "In2–O3", "group": "OH", "length_ang": 2.08, "bond_order": 0.55, "charge": -1.02, "hydrogen_bonds_accepted": 0, "angle_from_the_leaving_atom": 96}, {"atoms": "In2–O4", "group": "OH", "length_ang": 2.078, "bond_order": 0.55, "charge": -1.02, "hydrogen_bonds_accepted": 0, "angle_from_the_leaving_atom": 97}, {"atoms": "In2–O6", "group": "OH₂", "length_ang": 2.377, "bond_order": 0.21, "charge": -0.73, "hydrogen_bonds_accepted": 0, "angle_from_the_leaving_atom": 178}], "imaginary_modes_counted_as_real_per_cm": ["29i"]}, {"point": "saddle 2", "what": "Between the two ends of its descents, In2–As5 breaks.", "unstable_mode_per_cm": "67i", "that_mode_mostly_changes": ["In2–As5"], "free_energy_at_25_C_kJ_per_mol": {"ωB97M-V": 64.0, "PBE0-D3(BJ)": 73.9, "r²SCAN-D4": 65.2, "LC-ωPBE-D3(BJ)": 59.8, "CCSD(T)": 67.4, "ωB97M-V in C-PCM": 72.1}, "energy_without_thermal_terms_by_ωB97M-V_kJ_per_mol": 47.6, "note": "By ωB97M-V, with the thermal terms, it lies under a neighbouring minimum, and so is no barrier from that side.", "centre": "In2", "centre's_charge": 1.58, "centre's_neighbours": [{"atoms": "In2–As5", "group": "AsH₃, which leaves", "length_ang": 3.485, "bond_order": 0.17, "charge": 0.17}, {"atoms": "In2–O1", "group": "OH", "length_ang": 2.066, "bond_order": 0.58, "charge": -1.01, "hydrogen_bonds_accepted": 0, "angle_from_the_leaving_atom": 168}, {"atoms": "In2–O3", "group": "OH", "length_ang": 2.049, "bond_order": 0.6, "charge": -1.0, "hydrogen_bonds_accepted": 0, "angle_from_the_leaving_atom": 74}, {"atoms": "In2–O4", "group": "OH", "length_ang": 2.049, "bond_order": 0.6, "charge": -0.99, "hydrogen_bonds_accepted": 0, "angle_from_the_leaving_atom": 77}, {"atoms": "In2–O6", "group": "OH₂", "length_ang": 2.264, "bond_order": 0.26, "charge": -0.72, "hydrogen_bonds_accepted": 0, "angle_from_the_leaving_atom": 73}], "other_imaginary_modes_counted_as_real_per_cm": ["24i"]}, {"point": "the products' complex", "molecules": "InH₅O₄ + AsH₃", "free_energy_at_25_C_kJ_per_mol": {"ωB97M-V": 65.1, "PBE0-D3(BJ)": 72.2, "r²SCAN-D4": 66.4, "LC-ωPBE-D3(BJ)": 59.1, "CCSD(T)": 66.1, "ωB97M-V in C-PCM": 81.9}, "energy_without_thermal_terms_by_ωB97M-V_kJ_per_mol": 41.9, "centre": "In2", "centre's_charge": 1.63, "centre's_neighbours": [{"atoms": "In2–As5", "group": "AsH₃, which leaves", "length_ang": 3.91, "bond_order": 0.06, "charge": 0.14}, {"atoms": "In2–O1", "group": "OH", "length_ang": 2.049, "bond_order": 0.6, "charge": -1.0, "hydrogen_bonds_accepted": 0}, {"atoms": "In2–O3", "group": "OH", "length_ang": 2.044, "bond_order": 0.62, "charge": -0.99, "hydrogen_bonds_accepted": 0}, {"atoms": "In2–O4", "group": "OH", "length_ang": 2.048, "bond_order": 0.6, "charge": -1.0, "hydrogen_bonds_accepted": 0}, {"atoms": "In2–O6", "group": "OH₂", "length_ang": 2.266, "bond_order": 0.27, "charge": -0.72, "hydrogen_bonds_accepted": 0}], "imaginary_modes_counted_as_real_per_cm": ["24i"]}], "barrier": {"at_25_C_kJ_per_mol": {"ωB97M-V": 116.8, "PBE0-D3(BJ)": 101.9, "r²SCAN-D4": 98.5, "LC-ωPBE-D3(BJ)": 100.5, "CCSD(T)": 124.9, "ωB97M-V in C-PCM": 126.0}, "range_over_the_methods_kJ_per_mol": 27.5, "that_range_as_percent_of_ωB97M-V's_barrier": 24, "by_ωB97M-V_it_runs": "from the separate reactants to saddle 1", "its_parts_by_ωB97M-V_kJ_per_mol": {"energy_in_a_vacuum": 89.7, "the_continuum": 4.9, "zero_point_energy": -5.6, "thermal_enthalpy": -4.6, "minus_T_times_entropy": 32.5}, "the_same_rise_by_the_structures'_B3LYP-D4_kJ_per_mol": 108.1}, "rates": [{"celsius": 25, "barrier_by_ωB97M-V_kJ_per_mol": 116.8, "log10_of_the_rate_per_second_in_pure_water": {"ωB97M-V": -7.7, "PBE0-D3(BJ)": -5.1, "r²SCAN-D4": -4.5, "LC-ωPBE-D3(BJ)": -4.8, "CCSD(T)": -9.1, "ωB97M-V in C-PCM": -9.3}}, {"celsius": 80, "barrier_by_ωB97M-V_kJ_per_mol": 122.8, "log10_of_the_rate_per_second_in_pure_water": {"ωB97M-V": -5.3, "PBE0-D3(BJ)": -3.0, "r²SCAN-D4": -2.3, "LC-ωPBE-D3(BJ)": -2.9, "CCSD(T)": -6.5, "ωB97M-V in C-PCM": -6.4}}, {"celsius": 160, "barrier_by_ωB97M-V_kJ_per_mol": 131.4, "log10_of_the_rate_per_second_in_pure_water": {"ωB97M-V": -2.9, "PBE0-D3(BJ)": -1.1, "r²SCAN-D4": -0.4, "LC-ωPBE-D3(BJ)": -0.9, "CCSD(T)": -3.9, "ωB97M-V in C-PCM": -3.8}}], "net_reaction": {"about": "That bond's reaction with the neutral reagent, between separate molecules in the continuum with no explicit water, each at 1 mol/L but for water, which is pure. Against eight measured equilibria, ωB97M-V's net reactions are 28 kJ/mol (109%) too favourable for the four in which HF replaces a borate's OH, and 6 (47%) off on average for the rest.", "smiles": "O + [OH][In]([OH])(<-[OH2])[AsH2] >> [AsH3] + [OH][In]([OH])([OH])<-[OH2]", "free_energy_at_25_C_kJ_per_mol": {"ωB97M-V": 39.3, "PBE0-D3(BJ)": 50.1, "r²SCAN-D4": 41.3, "LC-ωPBE-D3(BJ)": 35.0, "CCSD(T)": 39.5, "ωB97M-V in C-PCM": 41.1}, "energy_without_thermal_terms_by_ωB97M-V_kJ_per_mol": 62.0}, "starts_in_the_search": 13201, "series": ["In(OH)₂(H₂O) bound to an element of group V, in which what changes is the group that leaves", "M(OH)₂(H₂O)–AsH₂, in which what changes is the element M", "In(OH)₂(H₂O)–AsH₂ with each etchant"], "structures_ang": {"the separate cluster": ["O -0.539 2.284 -0.703", "In -0.107 0.570 0.389", "O -0.529 -0.839 -1.438", "O -1.982 0.349 1.265", "As 2.180 -0.184 1.342", "H 0.273 2.638 -1.095", "H -0.407 -1.780 -1.226", "H -1.444 -0.767 -1.762", "H -1.946 -0.334 1.951", "H 2.767 -0.292 -0.064", "H 1.734 -1.646 1.341"], "the reactants' complex": ["O 0.569 -0.588 1.707", "In 0.340 0.930 0.264", "O -1.334 1.808 1.125", "O -0.905 -0.439 -1.116", "As 2.269 2.047 -1.051", "O -1.051 -2.416 0.672", "H 1.485 -0.904 1.721", "H -1.522 2.653 0.689", "H -1.072 -1.269 -0.581", "H -0.406 -0.721 -1.900", "H 2.625 0.718 -1.716", "H 1.318 2.436 -2.181", "H -1.876 -2.446 1.179", "H -0.439 -1.809 1.187"], "saddle 1": ["O -1.713 -0.337 0.275", "In -0.127 1.083 0.489", "O -0.948 2.788 -0.369", "O 0.058 1.545 2.510", "As 1.628 -0.388 -0.746", "O -0.591 -2.375 -0.787", "H -2.172 -0.493 1.114", "H -0.244 3.426 -0.560", "H 0.610 0.875 2.941", "H -1.136 -1.604 -0.346", "H 2.871 -0.584 0.073", "H 2.161 0.280 -1.981", "H 0.573 -1.705 -0.940", "H -0.968 -2.511 -1.672"], "intermediate 1": ["O -1.785 -1.318 0.013", "In -0.301 0.096 0.355", "O -0.550 2.022 -0.390", "O 0.995 -0.168 1.959", "As 1.466 -0.785 -1.631", "O -1.788 0.773 2.081", "H -1.542 -1.846 -0.762", "H -0.017 2.114 -1.194", "H 1.856 -0.451 1.618", "H -2.647 1.077 1.745", "H 2.722 -1.494 -1.192", "H 2.070 0.240 -2.556", "H -1.445 1.517 2.604", "H 0.965 -1.776 -2.649"], "saddle 2": ["O -1.486 2.235 1.776", "In -0.297 0.786 0.908", "O 1.509 1.607 0.397", "O -0.676 -0.992 1.852", "As 1.308 -1.544 -1.127", "O -1.400 0.749 -1.069", "H -2.177 1.806 2.304", "H 1.519 2.530 0.696", "H -0.165 -1.690 1.414", "H -1.153 -0.025 -1.606", "H 1.967 -1.188 -2.452", "H 2.589 -2.085 -0.509", "H -2.369 0.717 -0.982", "H 0.830 -2.908 -1.603"], "the products' complex": ["O -1.941 0.103 -1.117", "In -1.212 -0.691 0.625", "O -2.725 -0.964 1.973", "O 0.294 -2.080 0.640", "As 1.867 0.816 -1.257", "O -0.084 1.064 1.509", "H -1.190 0.327 -1.689", "H -2.412 -1.524 2.700", "H 0.988 -1.782 0.031", "H 0.622 1.304 0.868", "H 0.979 0.700 -2.489", "H 3.021 1.460 -2.012", "H -0.629 1.864 1.616", "H 2.421 -0.596 -1.398"]}, "run_times": ["search by a learned potential (OrbMol-v2) plus a model of solvation, 4 runs (11 to 14 atoms): 110 to 670 s each on 16 vCPUs (AMD EPYC, Intel Xeon).", "convergence of saddles, with the descents to their ends, by B3LYP-D4 in C-PCM water, in PySCF, 2 runs (14 atoms): 545 to 588 s each on 4 vCPUs (Intel Xeon).", "relaxation of the lowest candidates by B3LYP-D4 in C-PCM water, in PySCF, 8 runs (3 to 14 atoms): 17 to 383 s each on 4 vCPUs (AMD EPYC, Intel Xeon).", "vibrations by B3LYP-D4 in C-PCM water, in PySCF, 6 runs (14 atoms): 153 to 184 s each on 16 vCPUs (AMD EPYC, Intel Xeon).", "def2-TZVPD single points in PySCF, in four functionals in SMD water, and in ωB97M-V also in C-PCM and a vacuum, 10 runs (3 to 14 atoms): 18 to 258 s each on 4 vCPUs (AMD EPYC).", "vibrations by B3LYP-D4 in C-PCM water, in PySCF, 4 runs (3 to 11 atoms): 7 to 252 s each on 4 vCPUs (AMD EPYC).", "search by a learned potential (OrbMol-v2) plus a model of solvation, 3 runs (3 to 10 atoms): 10 to 211 s each on 4 vCPUs (AMD EPYC)."]}